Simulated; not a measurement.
{"material": "amorphous Sb₂₆Ge₂₀S₄₉Se₅", "nominal_atomic_percent": {"Ge": 20.0, "S": 49.0, "Sb": 26.0, "Se": 5.0}, "how_its_cells_were_made": "A learned potential (a NEP) cooled 6 melts of about 100 atoms (starting temperature 1200 K) at 0.7 K/ps, under 0.3 GPa, and another, PET-MAD, annealed them. VASP, in r²SCAN+rVV10 without spin, then relaxed each glass's atoms and volume at 0 K. The melts were cooled under a load, which was chosen to bring six trial glasses near their measured densities. So fast a quench leaves more disorder than a real glass has, and the composition may really crystallise or unmix.", "cell": "Number 4 of 6. One cell's values scatter about the glass's.", "atoms_in_the_cell": {"Ge": 20, "S": 49, "Sb": 26, "Se": 5}, "structure": {"method": "A learned potential's quench, last relaxed in r²SCAN+rVV10 by our DFT code.", "cubic_cell_side_angstrom": 14.058, "positions_angstrom": {"Ge": [[7.14, 12.98, 7.7], [2.39, 13.82, 2.96], [13.32, 2.16, 3.52], [10.54, 3.42, 10.81], [1.36, 12.99, 11.79], [6.21, 10.1, 3.02], [9.82, 6.77, 11.91], [4.37, 13.37, 9.83], [13.04, 8.08, 9.11], [8.13, 11.91, 13.0], [3.57, 3.11, 10.01], [0.75, 9.21, 6.98], [5.6, 5.47, 11.76], [13.93, 12.15, 4.95], [6.35, 8.59, 8.5], [12.41, 5.83, 12.16], [10.18, 3.25, 3.74], [9.73, 8.1, 7.27], [10.2, 9.72, 0.93], [3.31, 6.91, 4.34]], "S": [[2.82, 3.28, 4.31], [0.27, 4.67, 13.11], [14.05, 10.42, 13.33], [5.97, 12.23, 3.94], [2.21, 13.84, 9.83], [8.35, 0.07, 13.11], [10.56, 6.9, 5.64], [12.3, 4.57, 10.19], [11.96, 10.68, 1.88], [7.22, 9.29, 4.91], [2.92, 9.31, 6.79], [7.73, 7.11, 7.5], [13.69, 7.58, 11.17], [10.33, 3.19, 5.96], [6.0, 11.21, 12.91], [2.6, 2.24, 7.59], [10.41, 3.12, 12.98], [3.24, 10.96, 0.84], [9.68, 1.26, 2.86], [8.32, 12.89, 9.65], [10.64, 9.06, 12.89], [8.57, 6.15, 13.79], [10.7, 1.51, 9.7], [1.12, 6.7, 4.16], [10.84, 7.74, 9.21], [0.5, 12.56, 2.81], [13.88, 9.9, 5.04], [1.14, 13.01, 6.52], [5.53, 1.77, 2.93], [4.8, 7.63, 12.19], [5.25, 0.16, 11.68], [8.78, 11.46, 1.07], [1.3, 0.63, 13.28], [1.56, 4.24, 9.77], [2.08, 7.58, 0.42], [4.34, 5.82, 2.65], [12.9, 7.28, 1.18], [9.77, 10.33, 7.17], [13.81, 10.17, 8.75], [11.87, 13.42, 13.03], [13.68, 2.09, 5.72], [8.5, 4.54, 3.03], [12.14, 4.02, 2.96], [9.42, 8.08, 2.17], [3.74, 9.05, 3.64], [5.51, 0.47, 8.23], [8.64, 4.58, 10.42], [4.7, 11.22, 9.53], [14.06, 7.13, 7.37]], "Sb": [[4.24, 1.64, 5.83], [6.65, 3.62, 4.29], [3.32, 12.96, 5.32], [12.89, 12.69, 10.95], [4.31, 7.98, 1.44], [6.71, 8.83, 13.25], [0.1, 9.42, 1.5], [5.6, 10.84, 7.18], [3.83, 7.35, 8.46], [12.99, 1.56, 13.08], [9.72, 10.76, 11.16], [3.84, 13.35, 0.74], [9.29, 10.7, 4.79], [6.47, 13.71, 2.06], [1.66, 2.29, 2.34], [1.25, 3.84, 6.23], [7.52, 0.81, 10.93], [11.16, 8.59, 3.94], [0.78, 5.86, 1.65], [1.97, 5.71, 11.67], [11.81, 0.03, 2.72], [8.12, 2.52, 6.64], [13.16, 1.46, 10.14], [2.33, 10.55, 12.62], [7.86, 4.09, 12.73], [7.9, 8.6, 10.7]], "Se": [[11.74, 13.03, 5.13], [8.22, 0.03, 5.9], [5.25, 5.04, 9.36], [3.82, 4.09, 12.7], [4.27, 5.94, 6.29]]}}, "density": {"method": "The volume that VASP's r²SCAN+rVV10 gave after the learned potential's quench.", "known_error": "It was about 4% under the measured density in 32 chalcogenide glasses and films.", "g_per_cm3": 3.94}, "thermal_conductivity": {"method": "Calculated by the harmonic theory of Allen and Feldman, in r²SCAN+rVV10 without spin, by our plane-wave PAW DFT code. That relaxed the cell's atoms again at its volume, to 0.003 eV/Å, and found its force constants by perturbation theory, at 300 eV and Γ. They were interpolated to 4×4×4 wavevectors, with the long-ranged forces of the Born charges. A mode's diffusivity sums its couplings to the others by the heat flux, and we gave that sum's delta function a Gaussian's standard deviation of 0.49 meV, which is four spacings of the lower half of the modes. The modes have Bose–Einstein statistics, and the structure is frozen at every temperature. Anharmonicity, the long free paths of sound waves, any electrons' heat and a film's interfaces are left out.", "known_error": "It usually reads low, and it failed its check on changes. For about 35 chalcogenide glasses and films at room temperature, it gave a median of about 0.75 of the measured value, and 0.6 to 1.15 for eight in ten. Most bulk selenides read about 0.7, as did Ge₂Sb₂Te₅, the best-measured film, while one laboratory's films and two Te-rich glasses mostly read high. It followed the changes among bulk Ge–Ga–Se glasses, but among like tellurides it did worse than assuming none. Other temperatures are unchecked, and many such glasses soften or crystallise below 600 K.", "at_300_k_w_per_m_k": 0.169, "along_x_y_and_z_at_300_k_w_per_m_k": [0.216, 0.134, 0.157], "by_temperature_w_per_m_k": {"100 K": 0.143, "150 K": 0.156, "200 K": 0.163, "250 K": 0.167, "300 K": 0.169, "400 K": 0.171, "500 K": 0.173, "600 K": 0.173}}, "dielectric_response": {"method": "Perturbation theory in r²SCAN+rVV10 by our DFT code, on one shifted k-point, with the ions' part from the harmonic modes at Γ. One soft mode can dominate that part in a cell.", "known_error": "These weren't checked against measurements, and defect levels in a quenched cell's gap can inflate them. In 99 chalcogenide cells the electronic constant was a median 6% above that of a method in VASP, and the static one 9%.", "electronic_dielectric_constant": 8.09, "static_dielectric_constant": 16.8, "mean_born_charges_e": {"Ge": 2.35, "S": -1.88, "Sb": 2.06, "Se": -1.68}}, "run_times": ["r²SCAN+rVV10 relaxation, perturbation theory with a field and Allen–Feldman sums in our DFT code (100 atoms): 772 s on 16 vCPUs (AMD EPYC)."]}